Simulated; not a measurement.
{"formula": "TlAlF4", "space_group": "C2/c", "property": "Seebeck coefficient against doping and temperature", "of": {"carriers": "electrons"}, "method": {"name": "Boltzmann equation at a constant relaxation time, on HSE06's bands with spin–orbit coupling, as our own script fitted them to its levels and r²SCAN's", "program": "The DFT code and BoltzTraP2 26.3.1", "known_error": "In our only tests with gaps over 1 eV in r²SCAN, on three oxides and TiCoSb, whose gaps reach 2.2 eV, it fell short of all 14 measured coefficients, typically by a third."}, "notes": ["BoltzTraP2 interpolated the bands from 594 k-points that symmetry leaves distinct, and misses further points near the edges by about 2 meV.", "Each mass is that of one parabolic band with as many electrons and the same conductivity or Seebeck coefficient.", "While one sign of carrier conducts, the coefficient depends on how the relaxation time changes with energy, and not on its length. The second set of values has scattering in proportion to the density of states, which in doped crystals missed measurements by more, nearly always falling short, and sometimes had the wrong sign.", "The highest power factor is sought among the dopings of 10¹⁷ to 10²¹ per cm³ that give the coefficient the carriers' own sign, and leave the Fermi level within 0.5 eV of the gap.", "Doping only moves the Fermi level in the static crystal's bands, which is crude at 10²¹ per cm³. Phonon drag and polarons are left out, and whether the crystal can be so doped or so heated isn't calculated.", "The remaining notes are on the crystal's structure and ground state.", "Without spin–orbit coupling, the gap in r²SCAN of a halide of Tl or Pb is typically about 10% too narrow.", "With spin–orbit coupling a gap in r²SCAN is usually too narrow, so it needn't be nearer the real one than the gap without."], "caution": "Some of these results are doubtful; see the notes after them.", "structure": {"cell": {"a": 13.588, "b": 5.071, "c": 5.097, "beta": 111.46}, "sites": [["Tl", "4e", 0, 0.2383, 0.25], ["Al", "4c", 0.25, 0.25, 0], ["F", "8f", 0.1126, 0.3133, 0.8568], ["F", "8f", 0.2291, 0.0375, 0.2662]], "relaxed_in": "r²SCAN", "starting_structure": "a calculated one from the Materials Project"}, "values": {"net_doping_per_cm3": [1e+18, 1e+19, 1e+20, 1e+21], "seebeck_coefficient_microvolt_per_K": {"300 K": [-605, -407, -211, -59], "600 K": [-678, -480, -283, -105], "900 K": [-722, -524, -326, -139]}, "seebeck_coefficient_with_scattering_by_density_of_states_microvolt_per_K": {"300 K": [-585, -388, -200, -45], "600 K": [-661, -463, -266, -87], "900 K": [-700, -502, -304, -115]}, "seebeck_coefficient_by_axis_microvolt_per_K": {"best conducting": {"300 K": [-602, -403, -207, -67], "600 K": [-670, -471, -274, -112], "900 K": [-733, -535, -337, -145]}, "second": {"300 K": [-614, -415, -220, -52], "600 K": [-690, -492, -295, -97], "900 K": [-713, -515, -318, -133]}, "third": {"300 K": [-553, -354, -157, -14], "600 K": [-612, -414, -217, -42], "900 K": [-657, -459, -263, -100]}}, "conductivity_over_relaxation_time_1e18_per_ohm_m_s": {"300 K": [0.031, 0.31, 3.1, 30], "600 K": [0.03, 0.3, 3.0, 31], "900 K": [0.03, 0.3, 3.0, 31]}, "conductivity_over_relaxation_time_by_axis_1e18_per_ohm_m_s": {"best conducting": {"300 K": [0.05, 0.5, 4.9, 47], "600 K": [0.046, 0.46, 4.6, 48], "900 K": [0.045, 0.45, 4.6, 49]}, "second": {"300 K": [0.041, 0.41, 4.1, 43], "600 K": [0.043, 0.43, 4.3, 43], "900 K": [0.044, 0.44, 4.4, 42]}, "third": {"300 K": [0.0031, 0.031, 0.27, 0.99], "600 K": [0.0019, 0.019, 0.17, 0.88], "900 K": [0.0014, 0.014, 0.13, 0.82]}}, "fermi_level_above_the_conduction_band_bottom_eV": {"300 K": [-0.12, -0.06, 0.0, 0.16], "600 K": [-0.29, -0.17, -0.05, 0.15], "900 K": [-0.48, -0.3, -0.11, 0.13]}, "conductivity_mass_in_electron_masses": {"300 K": [0.9, 0.9, 0.92, 0.93], "600 K": [0.93, 0.93, 0.93, 0.92], "900 K": [0.93, 0.93, 0.93, 0.92]}, "seebeck_mass_in_electron_masses": {"300 K": [2.4, 2.4, 2.3, 2.0], "600 K": [2.1, 2.1, 2.1, 1.9], "900 K": [2.0, 2.0, 1.9, 1.8]}, "highest_power_factor_over_relaxation_time_1e10_W_per_m_K2_s": {"300 K": 15, "600 K": 35, "900 K": 59}, "doping_at_that_power_factor_per_cm3": {"300 K": 2e+20, "600 K": 6e+20, "900 K": 9e+20}, "seebeck_coefficient_at_that_power_factor_microvolt_per_K": {"300 K": -164, "600 K": -142, "900 K": -150}, "gap_of_these_bands_eV": 5.26}, "ground_state": {"method": "r²SCAN", "program": "dft", "energy_above_hull_meV_per_atom": 0, "magnetic_order": "none"}, "notes_on_the_results": {"notes": ["The bands are r²SCAN's, corrected by a fit to HSE06's own levels at 48 k-points. Near the edges the fit misses a point that is left out of it by about 1 meV, on average.", "The bands have a gap of 5.26 eV, against a gap of 4.67 eV in r²SCAN with spin–orbit coupling.", "Within 0.3 eV of their bottom, the conduction bands have minima at the zone-boundary point k = (0.5, 0.5, −0.5) (2 valleys) and at a point near k = (0.05, 0.5, −0.5) (2 valleys, 0.11 eV higher). Here k is in the reciprocal axes of the conventional cell. Valleys with a barrier of under 15 meV between them count as one.", "The values without an axis are for grains of all orientations side by side. In so low a symmetry the axes are the conductivity's principal ones, which are found anew at each doping and temperature. It can conduct under 5% as well along the third as it does at best, so the coefficient there is of little use."]}, "run_times": {"this_property": ["r²SCAN+SOC single point with band energies, 8 runs (12 atoms, 60 k-points): from 8 s (bands at 12 k-points) to 28 s (bands at 115 k-points) on 16 vCPUs (AMD EPYC), summing to 2.3 min.", "Gaussian-process model of a hybrid's correction to the bands, 3 runs: 1 to 2 s each on 4 vCPUs (AMD EPYC), summing to 5 s.", "HSE06+SOC single point with band energies, 2 runs (12 atoms, 30 k-points, light settings): 36 s (bands at 16 k-points) and 60 s (bands at 20 k-points) on 16 vCPUs (AMD EPYC).", "BoltzTraP2, band interpolation and Boltzmann transport (12 atoms, 4 bands, 594 irreducible k-points): 6 s on 4 vCPUs (AMD EPYC).", "BoltzTraP2, band interpolation and search for valleys (12 atoms, 4 bands, 594 irreducible k-points): 5 s on 4 vCPUs (AMD EPYC).", "Together these used 63 vCPU-minutes."]}}